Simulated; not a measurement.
{"formula": "CdNpMoO6", "space_group": "P4_2nm", "property": "orbital make-up of the electronic states", "method": {"name": "r²SCAN+U (U = 1 eV on Np and 2.7 eV on Mo), with Löwdin's projections of the states", "program": "dft", "known_error": "We haven't tested it with a U on an f shell, and without a U another choice of orbitals often changes a share by 10 to 60% of itself, and typically moves a centre by 0.1 eV, or by 0.3 for an early metal's d and 0.7 for a metal's p."}, "notes": ["The DFT code projects the states on free atoms' orbitals, made orthogonal by Löwdin's method, and our own script averages over energy, so counts and shares are approximate.", "A shell's centre is the mean energy of the middle 80% of its filled states, over all its element's atoms, and its marks are the means around their 10% and 90% points. Its count includes its share of the bonds, so a formally empty shell has one too.", "What a shell has below the lowest energy that is counted, as in the 2s bands of N, O and F, is left out, so its count can be short.", "In our tests against measurement (in arXiv:1505.05245 and arXiv:2007.11150), r²SCAN put the d states of Zn and Cd 1.6 to 3.2 eV too high.", "Energies are from the valence-band top, and states are counted down to −12 eV, or −17 for Cd 4d. A shell may have gaps between its marks, so its centre is a mean and needn't be a level. Weight in a distant band can pull a mark far out, and the centre too.", "The U lowers the filled states of the shell that it acts on and raises the empty ones, so these figures depend on its size.", "In reality the 5f states of Np are much changed by spin–orbit coupling and by correlation, which are left out, so their figures are only a rough guide.", "The shares of the highest filled and the lowest empty state are means over any states that are degenerate with them. Those within 0.3 eV can differ, since a flatter band nearby can outweigh that state.", "The rest of the states lies in shells that aren't named, such as most elements' outer s, or in no orbital, as between the atoms. Most metals' empty p shells aren't projected on, so their neighbours' counts and shares take in part of that weight.", "The d shell of Np is wide enough to take in part of the neighbours' states, so its weight in the filled states can be too high.", "The remaining notes are on the crystal's structure and ground state.", "The ground state's moments on neptunium are the spins alone, without the orbital moments that spin–orbit coupling brings. The real moments on neptunium, and their order, may be quite different, or they may vanish.", "The gap in r²SCAN+U may be too narrow, but a U on Mo or W can also open a gap in a crystal that is really a metal.", "r²SCAN+U can choose the wrong magnetic order, or give one to a crystal that really has none."], "caution": "The crystal's structure or ground state is in some doubt; see the notes after the results.", "structure": {"cell": {"a": 4.885, "c": 9.918}, "sites": [["Cd", "2a", 0, 0, 0], ["Np", "2a", 0, 0, 0.3304], ["Mo", "2a", 0, 0, 0.6608], ["O", "4c", 0.1807, 0.1807, 0.5034], ["O", "4c", 0.2035, 0.2035, 0.8193], ["O", "4c", 0.2138, 0.2138, 0.18]], "relaxed_in": "r²SCAN+U (U = 1 eV on Np and 2.7 eV on Mo)", "starting_structure": "a calculated one from the Alexandria database"}, "values": {"filled_shells": {"Cd 4d": {"electrons_per_atom": 9.9, "centre_eV": -7.89, "lower_mark_eV": -8.3, "upper_mark_eV": -5.7}, "Np 6d": {"electrons_per_atom": 1.6, "centre_eV": -5.14, "lower_mark_eV": -7.0, "upper_mark_eV": -3.1}, "Np 5f": {"electrons_per_atom": 3.6, "centre_eV": -2.99, "lower_mark_eV": -5.0, "upper_mark_eV": -1.4}, "Mo 4d": {"electrons_per_atom": 3.6, "centre_eV": -4.24, "lower_mark_eV": -6.6, "upper_mark_eV": -0.6}, "O 2p": {"electrons_per_atom": 4.8, "centre_eV": -4.05, "lower_mark_eV": -6.4, "upper_mark_eV": -2.3}}, "shares_within_0.3_eV_of_the_valence_band_top_percent": {"Mo 4d": 43, "O 2p": 43, "Np 5f": 10, "Np 6d": 2, "the rest": 2}, "shares_within_0.3_eV_of_the_conduction_band_bottom_percent": {"Np 5f": 61, "Mo 4d": 22, "O 2p": 14, "Np 6d": 1, "the rest": 3}, "shares_of_the_highest_filled_state_percent": {"O 2p": 49, "Mo 4d": 44, "Np 5f": 5, "Np 6d": 1, "the rest": 1}, "shares_of_the_lowest_empty_state_percent": {"Np 5f": 57, "Mo 4d": 28, "O 2p": 11, "Np 6d": 1, "the rest": 3}, "other_spins_edge_below_the_valence_band_top_eV": 1.94, "other_spins_edge_above_the_conduction_band_bottom_eV": 0.77, "top_and_bottom_have_opposite_spins": false}, "ground_state": {"method": "r²SCAN+U", "program": "dft", "energy_above_hull_meV_per_atom": 201, "magnetic_order": "ferromagnetic"}, "notes_on_the_results": {"notes": ["The remaining notes are on the crystal's structure and ground state.", "The gap depends on the magnetic order: on the k-points of the final runs in r²SCAN+U, an order with opposed spins at +15.8 meV per Np or Mo atom has a gap about 0.6 eV wider than the given order's.", "The electrons with a U may settle in several states, and this is the lowest that a search found in this cell."]}, "run_times": {"this_property": ["r²SCAN+U single point with density of states (18 atoms, 108 k-points, 864-point k-mesh for the density of states, spin-polarised): 49 s on 16 vCPUs (AMD EPYC)."]}}